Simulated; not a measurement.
{"formula": "Ca4SiAs", "space_group": "P4/mmm", "property": "electric field gradients and quadrupole couplings", "method": {"name": "r²SCAN", "program": "dft", "known_error": "In our tests on 74 crystals, 83 quadrupole couplings of various elements lay typically 10% from the measured ones, and within 25% four times in five, though small ones can be far off."}, "notes": ["The gradients are for atoms at rest. Vzz is the tensor's principal value of largest size. A coupling is the size of eQVzz/h, for the isotope's tabulated quadrupole moment Q (Stone, IAEA, INDC(NDS)-0833, 2021)."], "caution": "Some of these results are doubtful; see the notes after them.", "values": {"sites": {"Ca": {"Vzz_1e21_V_per_m2": -1.04, "asymmetry": 0.74, "isotope": "43Ca", "quadrupole_coupling_size_MHz": 1.03, "highest_NQR_line_MHz": 0.208}, "Si": {"Vzz_1e21_V_per_m2": 0.48, "asymmetry": 0.0}, "As": {"Vzz_1e21_V_per_m2": -0.68, "asymmetry": 0.0, "Vzz_axis": "along c", "isotope": "75As", "quadrupole_coupling_size_MHz": 5.09, "highest_NQR_line_MHz": 2.55}}}, "structure": {"cell": {"a": 4.995, "c": 7.048}, "sites": [["Ca", "4i", 0, 0.5, 0.2468], ["Si", "1a", 0, 0, 0], ["As", "1d", 0.5, 0.5, 0.5]], "relaxed_in": "r²SCAN", "starting_structure": "a calculated one from the Alexandria database"}, "ground_state": {"method": "r²SCAN", "program": "dft", "energy_above_hull_meV_per_atom": 15, "magnetic_order": "none"}, "notes_on_the_results": {"notes": ["By Löwdin's projections, As's p orbital along the axis of Vzz holds 1.45 electrons, and the two across it 1.45 each on average. These counts move charge from anions to cations, so they compare only between sites with like neighbours, and to about 0.03 electron. In our tests an imbalance of under 0.2 electron followed the gradient poorly.", "At Ca and Si, a coarser mesh of k-points may change the gradient by up to a quarter, or by 0.04 × 10²¹ V/m² where it is small."]}, "run_times": {"this_property": ["r²SCAN single point with electric field gradients (6 atoms, 2,268 k-points): 5 s on 16 vCPUs (AMD EPYC).", "r²SCAN single point with electric field gradients (6 atoms, 1,134 k-points): 14 s on 4 vCPUs (AMD EPYC).", "r²SCAN single point (6 atoms, 490 k-points, spin-polarised): 61 s on 4 vCPUs (AMD EPYC).", "Together these used 6.3 vCPU-minutes."]}}